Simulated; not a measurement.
{"formula": "SrF2", "space_group": "Fm-3m", "property": "spin–orbit splittings at the band edges", "method": {"name": "r²SCAN with spin–orbit coupling", "program": "dft", "known_error": "In our tests on 11 semiconductors with no atom heavier than tellurium, r²SCAN's split-off energies were typically 5% under the measured ones (in Carrier and Wei, arXiv:cond-mat/0403409), while its gaps are usually too narrow, and its spin splittings have had only one test against measurement (Sakano et al., arXiv:1205.3005)."}, "notes": ["The bands, and so the gap, were made self-consistent with spin–orbit coupling, with no atom moved.", "The crystal has an inversion, which with time reversal keeps every level twofold, so no band's spins are split.", "The remaining notes are on the crystal's structure and ground state.", "The gap of a halide in r²SCAN is typically 25 to 35% too narrow, by our tests."], "values": {"r²SCAN_gap_without_the_coupling_eV": 7.6, "r²SCAN_gap_with_the_coupling_eV": 7.6, "valence_top_at": "X", "conduction_bottom_at": "Γ", "valence_spin_splitting_meV": 0, "valence_spin_splitting_coefficient_α_eV_Å": 0, "conduction_spin_splitting_meV": 0, "conduction_spin_splitting_coefficient_α_eV_Å": 0}, "structure": {"cell": {"a": 5.791}, "sites": [["Sr", "4a", 0, 0, 0], ["F", "8c", 0.25, 0.25, 0.25]], "relaxed_in": "r²SCAN", "starting_structure": "a measured one from the Crystallography Open Database"}, "ground_state": {"method": "r²SCAN", "program": "dft", "energy_above_hull_meV_per_atom": 0, "magnetic_order": "none"}, "notes_on_the_results": {"notes": ["Without the coupling, the valence edge at X has three levels within 272 meV. With it, the second pair of levels there lies 253 meV lower than the first, and the third 293 meV lower. The closest fit to one threefold level has a split-off energy of 56 meV. That doesn't count as a value, since unrelated levels can fit an energy so far under their spread by chance.", "Without the coupling, the conduction edge isn't a threefold level that lies clear of the other bands, so it gets no split-off energy."]}, "run_times": {"this_property": ["r²SCAN+SOC single point with band energies (3 atoms, 6×6×6 k-mesh, with a search for the band edges): 7 s on 4 vCPUs (Intel Xeon)."]}}